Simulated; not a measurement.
{"formula": "Mo3Al4Si2", "space_group": "C2", "property": "plasma frequency and Fermi velocity", "method": {"name": "r²SCAN", "program": "The DFT code and BoltzTraP2 26.3.1", "known_error": "In our tests on 28 metals, its plasma frequencies missed the measured ones by 13% in the median and were mostly too high, most of all in the magnets Fe and FeSn, at 1.7 and 2.6 times the measured."}, "notes": ["BoltzTraP2 interpolated the bands from 670 irreducible k-points. The sums over the Fermi surface are at 300 K, without spin–orbit coupling. The plasma frequency is Drude's, unscreened. All electrons are taken to have one mean free path λ, which isn't calculated. Correlations that make electrons heavier are left out."], "values": {"plasma_frequency_eV": 3.03, "rms_fermi_velocity_1e5_m_per_s": 3.24, "resistivity_times_mean_free_path_1e-16_ohm_m2": 19.0, "lowest_plasma_frequency_eV": 2.6, "highest_plasma_frequency_eV": 3.39, "resistivity_times_mean_free_path_along_best_axis_1e-16_ohm_m2": 16.1, "resistivity_times_mean_free_path_along_worst_axis_1e-16_ohm_m2": 23.1}, "structure": {"cell": {"a": 4.816, "b": 8.245, "c": 13.389, "beta": 100.64}, "sites": [["Mo", "2a", 0, 0, 0], ["Mo", "2b", 0, 0.7446, 0.5], ["Mo", "4c", 0.1653, 0.4968, 0.3381], ["Mo", "4c", 0.1671, 0.2471, 0.8331], ["Al", "2a", 0, 0.3334, 0], ["Al", "2a", 0, 0.6632, 0], ["Al", "4c", 0.1652, 0.1599, 0.3319], ["Al", "4c", 0.1664, 0.9114, 0.8319], ["Al", "4c", 0.168, 0.831, 0.3351], ["Si", "2b", 0, 0.0841, 0.5], ["Si", "2b", 0, 0.4077, 0.5], ["Si", "4c", 0.1635, 0.5801, 0.8328]], "relaxed_in": "r²SCAN", "starting_structure": "a calculated one from the Materials Project"}, "ground_state": {"method": "r²SCAN", "program": "dft", "energy_above_hull_meV_per_atom": 69, "magnetic_order": "none"}, "notes_on_the_results": {"notes": ["The plasma frequency is 3.39 eV at 3° from a, 3.03 at 3° from the normal to the ab plane and 2.60 along b, with a root mean square of 3.03. On their own k-mesh, these sums have 0.49 states per eV and atom at the Fermi level.", "The resistivity times λ is 16.1 × 10⁻¹⁶ Ω m² along a, 19.2 normal to the ab plane and 23.1 along b, with a harmonic mean of 19.0."]}, "run_times": {"this_property": ["r²SCAN single point with band energies, 5 runs (18 atoms, 192 k-points): from 16 s (bands at 86 k-points) to 47 s (bands at 670 k-points) on 16 vCPUs (AMD EPYC), summing to 2.7 min.", "BoltzTraP2, band interpolation and Boltzmann transport, 3 runs (18 atoms, 7 bands): from 2 s (86 irreducible k-points) to 4 s (670 irreducible k-points) on 4 vCPUs (AMD EPYC), summing to 8 s.", "Together these used 43 vCPU-minutes."]}}